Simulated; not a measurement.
{"film": "amorphous InGaZnO₄", "defect": "one H in an oxygen vacancy", "method": "Plane-wave PAW DFT in VASP 6.6.1, with the potentials In_d, Ga_d_GW, Zn, O and H, at 450 eV, in a periodic amorphous cell of about 72 metal atoms, made self-consistent at the one k-point (¼, ¼, ¼). Each run begins with a rough one in PBEsol, which in a charged cell gives a BRMIX warning, as it starts from neutral atoms. Every run is a single point at a structure that r²SCAN relaxed in our DFT code, in a cell that a learned potential had quenched. A defect's structure is a minimum from a search about one site. It needn't be the lowest there, nor its charge the stable one. The cell has one defect for about 100 O, and a uniform background cancels any charge. Its O are matched to the perfect film's by the least movement, which also names any vacant site, and a distance from the defect is from the nearest of that site and its H. r²SCAN and LAK are meta-GGAs, and HSE06 is a screened hybrid. A quadrupole coupling, as NMR sees it, is C_Q = eQV_zz/h, where V_zz is the largest principal value in size of the electric field gradient at the nucleus, with the atoms at rest and no spin. η is that tensor's asymmetry, from 0 to 1, and near 1 the sign of C_Q means little. Q is 2.85783 for ²H, −25.58 for ¹⁷O, 772 for ¹¹⁵In, 107 for ⁷¹Ga and 122 for ⁶⁷Zn, in mb (Pyykkö, Mol. Phys. 116, 1328, 2018), the last good to 8%. The cores are frozen, so their polarisation is left out. The atoms described are any H, any hydroxyl's O, the nearest metal to any H on metal and, where electrons are trapped, the nearby metal or pair of metals whose spheres gain most s electrons in r²SCAN. Beside an H, those must also match the metals that hold the electrons in our DFT code. If that leaves no O or no metal, the most changed one is added, which is that within 4 Å whose 1s level the defect moves most, up or down. In, Ga and Zn count as bonded to O within 2.65, 2.35 and 2.5 Å, and to H within 2.45, 2.2 and 2.25, and H to O within 1.3.", "film's_making": "The film is modelled by 8 cubic, periodic and stoichiometric cells of 168 atoms, with no surface and no hydrogen of their own. A learned potential cooled each from a melt, at 10 K/ps from 1,900 to 700 K, at no pressure. r²SCAN relaxed the cells to zero pressure, though a cube keeps a shear stress of about 1 GPa, and aged them: it put a vacancy (neutral, and +2) or a proton at each O, or a hydride beside each metal atom, relaxed, undid that and relaxed again, and kept any form that was over 0.04 eV lower with no O–O or metal–metal bond. A wider search can still find lower ones. A sputtered or ALD film isn't made so, and its structure may differ.", "known_errors": "Against PySCF's r²SCAN with all electrons in 11 small molecules, the gradients at In, Ga and Zn were on average 10 to 12% too small with the usual potentials, and 2 to 4% with semicore ones, which free the next s and p shells. With either they were about 4% too small at O, and 3% too large at H. In four cells of amorphous InGaZnO₄, semicore potentials raised In's by 10%, Ga's by 9% and Zn's by 4%. No value here is corrected for that. In five defects' cells with the usual potentials, a cutoff of 600 eV or four k-points moved an element's in r²SCAN by under 1% on average. No larger cell was tried, and no second code has repeated a film.", "lab_check": "Against seven measured couplings of Zn, Ga and O in crystalline oxides and hydroxides, r²SCAN's median miss was 20%, which misses our bar of 15%, LAK's 20% and HSE06's 18%. r²SCAN's were 20 to 26% too small at three Ga, 43% at the one Zn, and up to 17% too large at three O. With semicore potentials, which we tried afterwards, its median miss was 18%. We found none at In or H, or in a film.", "series": "Quadrupole couplings: single H atoms in oxygen vacancies in amorphous InGaZnO₄", "cell": {"name": "cell 7, site 105", "atoms_with_no_defect": "In24 Ga24 Zn24 O96", "side_Å": 12.85, "film's_density_g/cm³": 5.84}, "charge": "−1", "hydrogen_is": "H on metal", "metals_about_the_vacant_site_in_the_perfect_film": "In2Zn", "atoms_within_4_Å_of_the_defect_or_described_below,_by_their_numbers_in_this_cell,_xyz_in_Å": "the vacant site: -0.37 0.50 -0.58; H 167: 0.00 0.00 0.00; O 120: -0.56 2.13 -1.26; In 20: -1.24 -1.27 0.19; In 5: 0.49 1.79 0.67; Zn 48: -2.33 1.51 -1.50; O 149: -2.25 -0.66 -1.57; O 163: 1.70 0.28 1.75; O 101: 0.37 -1.72 -2.10; O 119: 0.11 -2.52 1.21; Ga 29: 0.41 1.90 -2.88; Ga 28: -1.06 -0.96 -2.95; Zn 52: 2.14 -0.93 -1.77; Zn 53: 1.03 -1.36 2.53; O 162: 1.82 2.77 -0.79; O 132: 1.94 0.89 -2.73; O 78: -2.61 -0.54 1.75; O 84: -0.76 0.69 -3.74; O 98: 2.60 -2.31 -0.37; O 73: 3.48 0.24 -0.59; In 7: -1.97 2.66 1.87; O 109: -3.99 1.09 -0.75; Zn 57: -0.20 4.15 -1.24; In 18: 3.58 -0.99 1.08; O 128: -0.40 -0.92 3.75; O 124: -2.72 2.47 -3.11; O 129: -2.35 -3.18 0.52", "about_this_form": ["A wider search in r²SCAN has since found a lower form at this site and charge.", "Its H is bonded as at charge +1, and metals nearby trap the two further electrons. Except in Ga-rich films with no In, such forms nearly always lie over their site's form at +1 in HSE06, even with the Fermi level at the conduction edge."], "nuclei": [{"nucleus": "²H of atom 167", "is": "an H on metal", "neighbours_(and_how_many_O_each_metal_has)": "In at 1.78 Å (4 O), In at 1.97 Å (4 O); nearest O at 2.46 and 2.54 Å", "C_Q_MHz": {"r²SCAN": 0.072, "LAK": 0.075, "HSE06": 0.074}, "η": {"r²SCAN": 0.15, "LAK": 0.14, "HSE06": 0.16}}, {"nucleus": "¹⁷O of atom 109", "is": "the most changed O within 4 Å", "neighbours_(and_how_many_O_each_metal_has)": "Ga at 1.83 Å (4 O), Zn at 1.87 Å (4 O), Zn at 2.05 Å (5 O), Zn at 2.24 Å (5 O)", "from_the_defect_Å": 3.67, "in_the_perfect_film": "Ga at 1.83 Å (4 O), Zn at 1.94 Å (5 O), Zn at 2.05 Å (6 O), In at 2.61 Å (6 O)", "moved_from_there_Å": 0.8, "in_the_perfect_film_in_r²SCAN": {"C_Q_MHz": -3.68, "η": 0.75}, "C_Q_MHz": {"r²SCAN": 1.81, "LAK": 1.71, "HSE06": 1.88}, "η": {"r²SCAN": 0.92, "LAK": 0.95, "HSE06": 0.96}}, {"nucleus": "¹¹⁵In of atom 20", "is": "the nearest metal to an H on metal", "neighbours": "O at 2.11, 2.12, 2.20 and 2.24 Å; H at 1.78 Å; nearest metal Zn at 3.01 Å", "from_the_defect_Å": 1.78, "in_the_perfect_film": "O at 2.06, 2.10, 2.15, 2.20 and 2.26 Å; nearest metal Zn at 3.02 Å", "moved_from_there_Å": 0.12, "in_the_perfect_film_in_r²SCAN": {"C_Q_MHz": 260, "η": 0.9}, "C_Q_MHz": {"r²SCAN": 305, "LAK": 303, "HSE06": 318}, "η": {"r²SCAN": 0.32, "LAK": 0.33, "HSE06": 0.31}}, {"nucleus": "¹¹⁵In of atom 7", "is": "a metal with a share of the trapped electrons", "neighbours": "O at 2.06, 2.15 and 2.16 Å; nearest metal In at 2.87 Å", "from_the_defect_Å": 3.64, "in_the_perfect_film": "O at 2.10, 2.10, 2.13, 2.17, 2.35 and 2.61 Å; nearest metal Ga at 3.05 Å", "moved_from_there_Å": 0.72, "s_electrons_gained_in_r²SCAN": 0.2, "in_the_perfect_film_in_r²SCAN": {"C_Q_MHz": -226, "η": 0.64}, "C_Q_MHz": {"r²SCAN": -286, "LAK": -299, "HSE06": -304}, "η": {"r²SCAN": 0.21, "LAK": 0.19, "HSE06": 0.2}}, {"nucleus": "¹¹⁵In of atom 5", "is": "a metal with a share of the trapped electrons", "neighbours": "O at 2.21, 2.22, 2.22 and 2.25 Å; H at 1.97 Å; nearest metal In at 2.87 Å", "from_the_defect_Å": 1.97, "in_the_perfect_film": "O at 2.06, 2.12, 2.14, 2.14 and 2.17 Å; nearest metal Zn at 3.09 Å", "moved_from_there_Å": 0.15, "s_electrons_gained_in_r²SCAN": 0.05, "in_the_perfect_film_in_r²SCAN": {"C_Q_MHz": 272, "η": 0.47}, "C_Q_MHz": {"r²SCAN": 75, "LAK": -82, "HSE06": -84}, "η": {"r²SCAN": 0.97, "LAK": 0.99, "HSE06": 0.96}}], "other_atoms_within_4_Å": {"columns": "the atom (and its neighbours), its distance from the defect in Å, C_Q in MHz in the perfect film in r²SCAN, the same here in r²SCAN, LAK and HSE06, and η here in r²SCAN", "rows": ["O 120 (InGaZn2, was In2Zn2) 1.78 3.49 2.22 2.16 2.27 0.12", "Zn 48 (4 O, was 5 O) 2.38 21.5 36.2 36.7 37.1 0.69", "O 149 (InGaZn2) 2.42 3.86 2.76 2.64 2.87 0.66", "O 163 (In3Zn) 2.46 -2.50 -2.71 -2.55 -2.80 0.72", "O 101 (InGaZn) 2.74 3.89 3.91 3.58 4.11 0.34", "O 119 (InGaZn2) 2.80 3.18 2.73 2.53 2.87 0.55", "Ga 29 (4 O) 2.81 21.5 -18.9 -19.0 -19.4 0.60", "Ga 28 (4 O) 2.87 7.2 -8.8 -8.8 -9.2 0.97", "Zn 52 (5 O) 2.93 24.7 24.3 24.9 24.3 0.06", "Zn 53 (4 O) 3.05 17.4 20.2 20.5 20.5 0.42", "O 162 (In2GaZn) 3.17 -2.61 -2.71 -2.64 -2.80 0.72", "O 132 (InGa2Zn) 3.18 -2.45 -2.78 -2.65 -2.86 0.70", "O 78 (InGaZn2) 3.19 -2.61 -2.76 -2.63 -2.89 0.60", "O 84 (Ga3Zn) 3.19 3.91 3.40 3.32 3.47 0.82", "O 98 (InGaZn2) 3.49 1.78 1.66 1.55 1.68 0.76", "O 73 (In2GaZn) 3.54 -2.95 -2.93 -2.77 -3.09 0.33", "Zn 57 (5 O) 3.72 13.4 20.7 21.3 20.9 0.10", "In 18 (7 O) 3.87 269 269 267 280 0.68", "O 128 (Ga2Zn) 3.88 3.76 4.14 3.85 4.31 0.26", "O 124 (InGaZn) 3.98 4.26 4.34 4.11 4.50 0.08", "O 129 (InGaZn2) 3.99 -1.31 -1.18 -1.10 -1.21 0.70"]}, "run_times": ["r²SCAN ground state, with core levels and field gradients, in VASP, 2 runs (168 atoms): 541 to 1,227 s each on 16 vCPUs (AMD EPYC, Intel Xeon).", "LAK ground state, with core levels and field gradients, in VASP (168 atoms): 712 s on 16 vCPUs (AMD EPYC).", "HSE06 ground state, with core levels and field gradients, in VASP (168 atoms): 3,293 s on 16 vCPUs (AMD EPYC)."]}